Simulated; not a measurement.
{"formula": "Ta8CN7", "space_group": "Fm-3m", "property": "phonon spectrum", "method": {"name": "harmonic phonons by finite displacements in r²SCAN", "program": "Our DFT code for the forces and phonopy 4.13 for the interpolation, with our own scripts for the force constants and sums", "known_error": "In our tests of r²SCAN, 11 of 136 crystals with a measured structure had an imaginary mode, and in 7 crystals whose lowest mode was at 20i to 73i cm⁻¹, VASP's lay within 9 cm⁻¹ of it."}, "notes": ["The force constants are from frozen waves at 3 distinct wavevectors, on a superlattice that is at least 12 Å across.", "The electrons are smeared by 0.15 eV, which weakens any anomaly that comes from the Fermi surface.", "The zone's boundary is listed only where a wave doubles the cell.", "In a metal an imaginary mode can depend on the functional: in our test on a compound without moments, one of about 70i cm⁻¹ in r²SCAN was a real 75 in PBEsol.", "The k-points can move a metal's low modes far: in our tests a denser mesh raised one by half in one metal, and made a large imaginary one real in another.", "The dispersion's lines are in the reciprocal axes of the conventional cell, and run from Γ up to the wave that doubles the primitive cell. A point with * is interpolated, which is least sure for the lowest branches, and can make a real mode imaginary.", "A negative frequency is an imaginary one.", "The values leave out spin–orbit coupling."], "caution": "Some of these results are doubtful; see the notes after them.", "structure": {"cell": {"a": 8.817}, "sites": [["Ta", "8c", 0.25, 0.25, 0.25], ["Ta", "24e", 0.2426, 0, 0], ["C", "4a", 0, 0, 0], ["N", "4b", 0.5, 0.5, 0.5], ["N", "24d", 0, 0.25, 0.25]], "relaxed_in": "r²SCAN", "starting_structure": "an ordered model of a disordered alloy, made by putting other elements into a structure from the Materials Project or the Crystallography Open Database and relaxing it with the learned potential PET-OMat"}, "values": {"has_imaginary_modes": true, "most_imaginary_frequency_cm-1": -224, "most_imaginary_at": "Γ", "highest_frequency_cm-1": 717, "optical_frequencies_at_gamma_cm-1": [-224, -224, -224, -59, -59, -59, 31, 31, 31, 74, 74, 74, 81, 81, 81, 101, 101, 101, 108, 108, 182, 386, 386, 386, 412, 412, 412, 434, 434, 434, 441, 441, 441, 474, 525, 525, 525, 562, 562, 579, 579, 579, 703, 703, 703], "frequencies_at_zone_boundary_cm-1": {"X": [-167, -167, -90, -90, -47, 53, 53, 68, 77, 77, 82, 82, 93, 97, 101, 104, 105, 105, 119, 119, 126, 129, 130, 182, 371, 371, 404, 406, 406, 415, 415, 422, 425, 425, 438, 438, 492, 528, 533, 572, 572, 585, 590, 625, 640, 707, 707, 717], "L": [-128, -116, -116, -115, -115, -63, -62, -50, -50, -50, -50, -38, 27, 56, 56, 81, 81, 87, 87, 87, 105, 105, 138, 167, 426, 428, 428, 435, 448, 448, 467, 467, 468, 474, 483, 509, 509, 510, 510, 528, 528, 547, 549, 560, 560, 693, 693, 706]}, "dispersion_cm-1": {"(ζ, 0, 0)": {"ζ = 0": [-224, -224, -224, -59, -59, -59, 0, 0, 0, 31, 31, 31, 74, 74, 74, 81, 81, 81, 101, 101, 101, 108, 108, 182, 386, 386, 386, 412, 412, 412, 434, 434, 434, 441, 441, 441, 474, 525, 525, 525, 562, 562, 579, 579, 579, 703, 703, 703], "ζ = 1/2*": [-195, -195, -141, -86, -86, -29, -29, 49, 50, 53, 60, 60, 76, 76, 81, 87, 90, 90, 97, 103, 103, 106, 107, 174, 392, 392, 411, 411, 421, 421, 431, 432, 432, 461, 462, 492, 492, 500, 516, 533, 568, 569, 569, 575, 603, 702, 703, 703], "ζ = 1": [-167, -167, -90, -90, -47, 53, 53, 68, 77, 77, 82, 82, 93, 97, 101, 104, 105, 105, 119, 119, 126, 129, 130, 182, 371, 371, 404, 406, 406, 415, 415, 422, 425, 425, 438, 438, 492, 528, 533, 572, 572, 585, 590, 625, 640, 707, 707, 717]}, "(ζ, ζ, 0)": {"ζ = 0": [-224, -224, -224, -59, -59, -59, 0, 0, 0, 31, 31, 31, 74, 74, 74, 81, 81, 81, 101, 101, 101, 108, 108, 182, 386, 386, 386, 412, 412, 412, 434, 434, 434, 441, 441, 441, 474, 525, 525, 525, 562, 562, 579, 579, 579, 703, 703, 703], "ζ = 1/2*": [-167, -127, -126, -100, -79, -63, -59, -50, -30, 27, 39, 58, 69, 72, 80, 81, 88, 98, 99, 101, 107, 112, 125, 168, 391, 412, 414, 423, 430, 431, 450, 451, 462, 476, 491, 498, 499, 499, 516, 518, 528, 551, 570, 596, 597, 694, 703, 705], "ζ = 1": [-167, -167, -90, -90, -47, 53, 53, 68, 77, 77, 82, 82, 93, 97, 101, 104, 105, 105, 119, 119, 126, 129, 130, 182, 371, 371, 404, 406, 406, 415, 415, 422, 425, 425, 438, 438, 492, 528, 533, 572, 572, 585, 590, 625, 640, 707, 707, 717]}, "(ζ, ζ, ζ)": {"ζ = 0": [-224, -224, -224, -59, -59, -59, 0, 0, 0, 31, 31, 31, 74, 74, 74, 81, 81, 81, 101, 101, 101, 108, 108, 182, 386, 386, 386, 412, 412, 412, 434, 434, 434, 441, 441, 441, 474, 525, 525, 525, 562, 562, 579, 579, 579, 703, 703, 703], "ζ = 1/4*": [-189, -189, -185, -73, -69, -69, -46, 12, 12, 51, 51, 54, 62, 62, 69, 69, 76, 86, 86, 95, 104, 106, 106, 171, 417, 417, 417, 420, 422, 422, 450, 450, 450, 452, 459, 459, 477, 526, 526, 537, 549, 549, 565, 571, 571, 698, 698, 704], "ζ = 1/2": [-128, -116, -116, -115, -115, -63, -62, -50, -50, -50, -50, -38, 27, 56, 56, 81, 81, 87, 87, 87, 105, 105, 138, 167, 426, 428, 428, 435, 448, 448, 467, 467, 468, 474, 483, 509, 509, 510, 510, 528, 528, 547, 549, 560, 560, 693, 693, 706]}}, "density_of_states": {"bin_width_cm-1": 40, "percent_of_modes": [2, 10, 17, 2, 2, 0, 0, 0, 0, 2, 14, 8, 6, 5, 7, 2, 0, 6], "percent_imaginary": 16.4}, "mean_frequency_cm-1": null, "zero_point_energy_meV_per_atom": null, "vibrational_entropy_J_per_K_mol_atoms": null, "isochoric_heat_capacity_J_per_K_mol_atoms": null}, "ground_state": {"method": "r²SCAN", "program": "our DFT code", "energy_above_hull_meV_per_atom": 325, "magnetic_order": "none"}, "notes_on_the_results": {"notes": ["The imaginary modes weren't calculated again with more k-points, although too few can make one where the bands are steep.", "There are imaginary modes at 3 of the 3 wavevectors that were calculated. The lowest calculated mode is 224i cm⁻¹ at Γ. It has 77% of its kinetic energy on Ta and 22% on N. N moves furthest. So the crystal, as calculated, would distort at 0 K, unless zero-point motion prevents it. Heat can make such a structure stable, which harmonic phonons can't show.", "The sums over the modes don't count as values, since they need every mode to be real. With every imaginary mode, which is 16.4% of all, taken as a real one of the same size, the sums over the zone give a mean frequency of 301 cm⁻¹, a zero-point energy of 56.0 meV per atom, and at 298 K an entropy of 28.5 and a heat capacity of 19.9 J/(K·mol of atoms). The lowest gap in the spectrum runs from 138 to 167 cm⁻¹."]}, "run_times": {"this_property": ["Our DFT code, r²SCAN single point (16 atoms, 8×8×8 k-mesh): 12 s on 4 vCPUs (AMD EPYC).", "Our DFT code, r²SCAN single point, 17 runs: from 26 s (16 atoms, 8×8×8 k-mesh) to 93 s (32 atoms, 256 k-points) on 16 vCPUs (AMD EPYC), summing to 18 min.", "phonopy, phonon spectrum and thermal properties from given force constants (16 atoms): 1 s on 4 vCPUs (AMD EPYC).", "phonopy, phonon density of states from given force constants (16 atoms): 2 s on 4 vCPUs (AMD EPYC).", "phonopy, phonon dispersion from given force constants (16 atoms): 2 s on 4 vCPUs (AMD EPYC).", "Together these used 4.7 vCPU-hours."]}}